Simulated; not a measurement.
{"formula": "Y2ZnAl3", "space_group": "Fmmm", "property": "optical response and colour of a metal", "method": {"name": "r²SCAN", "program": "dft", "known_error": "In our tests on 21 metals, its reflectance near 633 nm missed the measured one by 4 percentage points in the median, but by 19 to 28 in copper, TiN and AuAl₂, and in an earlier test by 38 in VN."}, "notes": ["The spectrum is that of independent particles, without local fields or spin–orbit coupling. The free electrons' damping isn't calculated, but taken as 0.1 eV. The transitions between bands are smeared by 0.1 eV, and their lifetimes, which would smooth peaks and dips, are left out.", "A reflectance is a flat surface's at normal incidence, and the colour is that of its mirror reflection in daylight. They and ε are means over polarisations. The film is free-standing and has that mean ε, and the sunlight is AM1.5G. The sphere is far smaller than the wavelength, and a value for a range is a mean over photon energy. The dip is the lowest clear local minimum from 390 to 750 nm, and its place is only rough.", "The lowest plasmon is taken as the first energy at which ε₁ rises through zero with an ε₂ under 2, or under 5 if that zero is sharp. The strongest peak of energy loss can lie far higher. Over 8 eV ε₁ often grazes zero, so the plasmon can be many eV wide, and another zero could have counted. Its energy hasn't been tested against measurement."], "values": {"unscreened_plasma_energy_of_free_electrons_eV": 4.27, "least_unscreened_plasma_energy_over_polarisations_eV": 4.01, "polarisation_of_plasmon_and_onset": "along a", "lowest_plasmon_eV": 14.24, "interband_onset_eV": null, "reflectance_percent": {"450 nm": 49, "550 nm": 45, "633 nm": 46, "650 nm": 47}, "permittivity_at_633_nm": {"ε1": 2.4, "ε2": 15}, "dip_in_reflectance": {"wavelength_nm": 540, "reflectance_percent": 45}, "interband_ε2": {"0.5 eV": 28, "0.75 eV": 22, "1 eV": 19, "1.25 eV": 23, "1.5 eV": 21, "2 eV": 14, "3 eV": 16, "5 eV": 7.4}, "colour_CIELAB": {"L*": 73, "a*": 2, "b*": -4, "C*": 5}, "sunlight_absorbed_by_an_opaque_piece_percent": 46, "daylight_through_a_10_nm_film_percent": 29, "width_of_hyperbolic_range_eV": 0.0, "absorption_of_a_small_sphere_in_water_um2_per_um3": {"400 to 700 nm": 14, "700 to 1350 nm": 6.6}, "mean_interband_ε2_from_800_to_2500_nm": 22}, "structure": {"cell": {"a": 7.197, "b": 8.962, "c": 15.513}, "sites": [["Y", "8f", 0.25, 0.25, 0.25], ["Y", "8g", 0.2492, 0, 0], ["Zn", "8i", 0, 0, 0.1669], ["Al", "8i", 0, 0, 0.3314], ["Al", "16m", 0, 0.2477, 0.0843]], "relaxed_in": "r²SCAN", "starting_structure": "a calculated one from the Alexandria database"}, "ground_state": {"method": "r²SCAN", "program": "dft", "energy_above_hull_meV_per_atom": 14, "magnetic_order": "none"}, "notes_on_the_results": {"notes": ["The free electrons' plasma energy is 4.27 eV (4.7 along a, 4.0 along b and 4.0 along c). The plasmon is given for light polarised along a, where the crystal conducts best. That polarisation's ε₁ first rises through zero at 2.14 eV, but with an ε₂ of 14 that is too damped to count as a plasmon. The lowest zero that is sharp, or has little loss, is the plasmon at 14.24 eV.", "Up to 8 eV, the mean ε₂ of the transitions between bands has a local peak of 18 at 2.6 eV. For light polarised along a, the ε₂ of the transitions between bands is already over 1 at 0.3 eV, the lowest energy that is looked at, so no onset is given. A clear window, in which it stays under 1 just above the plasmon, is looked for only where the plasmon lies under 5 eV.", "At 633 nm, by axis, ε is −2.1 + 17i along a, 4.7 + 14i along b and 4.6 + 14i along c. Depending on the polarisation, it reflects 54% along a, 43% along b and 43% along c, a contrast of 11 points.", "The absorption of a small sphere of it in water has no strong, clear peak between 0.5 and 5 eV, but rises to 68 μm² per μm³ by 5 eV. The sphere's plasmon needs ε₁ near −3.5 and a small ε₂.", "From 2.59 eV to 3.79 eV, ε₁ is negative for one polarisation and positive for another, and that is the widest of several such stretches. But to count as hyperbolic it has to be larger in size than ε₂ in both, and no such range is 0.05 eV wide. Within that stretch it comes nearest at 2.88 eV, where ε is −4.5 + 17i along a, 4.5 + 17i along b and 4.6 + 17i along c."]}, "run_times": {"this_property": ["r²SCAN single point with independent-particle optics (12 atoms, 256 k-points, 137 bands, k·p interpolation between the k-points): 1.9 min on 4 vCPUs (AMD EPYC)."]}}